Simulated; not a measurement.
{"title": "BH₃(g) → BH₂* + H*, at the two atoms of one dimer (bare Si and bare Si) on Si(001)-2×1, with one P atom in the nearest like top site that isn't bonded to the site", "sort": "dissociative adsorption", "process": "epitaxy on Si from the vapour, or its doping, pretreatment or contamination", "equation": "BH₃(g) → BH₂* + H*", "surface": "Si(001)-2×1, with one P atom in the nearest like top site that isn't bonded to the site: rows of dimers, eight to a cell. It is clean. The site is the two atoms of one dimer (Si and Si), which are bare. In the equation, * marks a group on the surface.", "molecules": ["borane"], "series": [{"series": "dissociative adsorption, as a guest atom changes (reaction: BH₃(g) → BH₂* + H*; crystal: Si; face: (001)-2×1; cover of the other sites: none; at the two atoms of one dimer (bare Si and bare Si))", "what_changes": "a guest atom", "here": "with one P atom in the nearest like top site that isn't bonded to the site"}, {"series": "dissociative adsorption, as the reaction changes (crystal: Si; face: (001)-2×1; cover of the other sites: none; a guest atom: with one P atom in the nearest like top site that isn't bonded to the site; at the two atoms of one dimer (bare Si and bare Si))", "what_changes": "the reaction", "here": "BH₃(g) → BH₂* + H*"}], "method": {"slab": "The slab has 7 atomic layers, and was built at the bulk's r²SCAN+rVV10 lattice constants. Its lowest two layers are held, as is the underside's ending of H. The top's reconstruction and cover were chosen, and weren't tested against others. For this record DFT relaxed all but the 64 held atoms of the slab's 144 (Si₁₁₁PH₃₂), in a periodic cell of 15.37 by 15.37 Å at 90° (2.36 nm²) that is 25 Å high.", "dft": "Plane-wave PAW DFT in our DFT code, with a cutoff of 510 eV (around which the plane waves fade out), the single k-point (0.25, 0.25), Gaussian smearing of 0.02 eV and a dipole correction. Each gas is one molecule in a box, at the same cutoff. Structures were converged on r²SCAN+rVV10's own forces, to 0.03 eV/Å unless a doubt says otherwise, by our optimiser, in which a learned potential only chooses the next point. Each energy is then a single point with a search for lower electronic states, magnetic ones included. The values in HSE06-D3(BJ), rev-vdW-DF2 and RPBE are such single points on r²SCAN+rVV10's structures, and not those methods' own minima or saddles. RPBE has no dispersion term, so can put a state that dispersion binds, as it does a large adsorbed molecule, far too high.", "search": "Paths were searched with the potential PET-MAD (PET-MAD-S 1.6, learned from r²SCAN without spin), with D3(BJ) added. From 2 choices of reacting atoms it relaxed 219 poses with the bonds half made, tried to climb from 29 of them to saddles, and drove the bonds from 20 other starts, and found 21 paths, repeats included. Some of those tries were on this slab with its other bare atoms of group IV capped by H, since the potential can let them catch the fragments. A saddle from there was only a first guess on the bare slab. 3 of the lowest paths were then tried in DFT. The record gives one that runs downhill from the gas if there is one, and otherwise the lowest, preferring those without side reactions. Each saddle has a negative curvature in DFT, and was followed down on both sides. A lower path, or another reaction altogether, may exist. Any barrier between the gas and the path's start wasn't searched for in DFT.", "zero_point_terms": "They are harmonic, from the vibrations of 10 atoms at and around the reacting bonds, with all the others held. Each is for r²SCAN+rVV10's own states, and needn't suit a method whose value is between others.", "warnings": "The optimiser's points go through the program's interface for dynamics, which can warn of a trajectory's energy whenever the search jumps to an unrelated structure. A real change of electronic state at a given structure shows against its single point, and is then listed as a doubt."}, "known_errors": ["This sort of step missed our check against measurements. Against 3 measured activation energies of hydrides' and HCl's sticking on Si(001) and Ge(001), with zero-point terms added and the lowest of our mechanisms for each, r²SCAN+rVV10 was off by 0.33 eV on average (98% of their mean size), and too low in each. On the same structures the error was 0.26 eV (77%) in HSE06-D3(BJ), 0.21 eV (62%) in rev-vdW-DF2, 0.19 eV (57%) in RPBE. An apparent activation energy of sticking is only a rough measure of the saddle's energy from the gas.", "In 94 random steps of this kind, a second search with two to four times the tries found a path more than 0.1 eV lower, or one with no barrier, in 6, where barriers averaged 1.0 eV. Six slower ones hadn't ended, and neither search can find a mechanism that wasn't among its routes.", "On our structures, mostly of non-metals, VASP's single points repeated 133 of r²SCAN+rVV10's barriers to 0.008 eV on average (1% of their mean size), and 159 reaction energies to 0.012 eV (1%). A finer k-mesh moved such values by under 0.01 eV on average (under 1%), and by 0.17 eV at most.", "Energies are electronic ones, extrapolated to no smearing, with no zero-point, thermal or entropy terms and no spin–orbit coupling. They hold for this slab and coverage, and the slab's size wasn't varied for this case."], "doubts": ["Some of these results are doubtful; see the notes after them."], "reacting_bonds": {"site_and_mechanism": "BH₂ goes to a surface Si atom and H to the other", "bonds_to_form": ["B145–Si11", "H146–Si12"], "bonds_to_break": ["B145–H146"]}, "outcome": "One saddle was found on the path.", "values": [{"quantity": "barrier", "definition": "The energy of the saddle less that of the path's start.", "eV": {"r²SCAN+rVV10": 0.07, "HSE06-D3(BJ)": 0.07, "rev-vdW-DF2": 0.06, "RPBE": 0.06}, "agreement": "The slab's 3 methods with dispersion span 0.01 eV.", "zero_point_term_to_add_eV": {"r²SCAN+rVV10": -0.04}}, {"quantity": "saddle's energy from the gas", "definition": "The energy of the saddle less that of the reactants apart. It's negative where the saddle lies below the gas's level.", "eV": {"r²SCAN+rVV10": -2.16, "HSE06-D3(BJ)": -2.12, "rev-vdW-DF2": -1.93, "RPBE": -1.62}, "agreement": "The slab's 3 methods with dispersion agree on the sign, and span 0.23 eV, or 11% of r²SCAN+rVV10's value. RPBE, without dispersion, has the same sign as r²SCAN+rVV10.", "zero_point_term_to_add_eV": {"r²SCAN+rVV10": 0.06}}, {"quantity": "reverse barrier", "definition": "The energy of the saddle less that of the path's end.", "eV": {"r²SCAN+rVV10": 0.04, "HSE06-D3(BJ)": 0.03, "rev-vdW-DF2": 0.05, "RPBE": 0.06}, "agreement": "The slab's 3 methods with dispersion span 0.02 eV.", "zero_point_term_to_add_eV": {"r²SCAN+rVV10": -0.01}}, {"quantity": "adsorption energy", "definition": "The energy of the path's start less that of the reactants apart. It's negative where the gas binds. In that state Si11–B145 formed already, though none of the step's bonds has parted. Only places near the reacting sites were searched.", "eV": {"r²SCAN+rVV10": -2.22, "HSE06-D3(BJ)": -2.18, "rev-vdW-DF2": -1.98, "RPBE": -1.68}, "agreement": "The slab's 3 methods with dispersion agree on the sign, and span 0.24 eV, or 11% of r²SCAN+rVV10's value. RPBE, without dispersion, has the same sign as r²SCAN+rVV10.", "zero_point_term_to_add_eV": {"r²SCAN+rVV10": 0.1}}, {"quantity": "reaction energy", "definition": "The energy of the path's end less that of the reactants apart. It's negative where the step releases energy. The product is the minimum in which this path ends, and may not be the lowest.", "eV": {"r²SCAN+rVV10": -2.2, "HSE06-D3(BJ)": -2.15, "rev-vdW-DF2": -1.98, "RPBE": -1.68}, "agreement": "The slab's 3 methods with dispersion agree on the sign, and span 0.22 eV, or 10% of r²SCAN+rVV10's value. RPBE, without dispersion, has the same sign as r²SCAN+rVV10.", "zero_point_term_to_add_eV": {"r²SCAN+rVV10": 0.07}}, {"quantity": "reaction energy to the lowest product found", "definition": "The same equation's energy, to the lowest product of a separate search over sites and conformers, which was built by rule and relaxed by DFT. No path to that product was calculated. This case's series take this value. Its route or site, before it relaxed: BH₂ goes to a surface Si atom and H to the other. In it Si11 is bonded to B145, Si12, Si23 and Si27; Si12 is bonded to H146, Si24, Si28 and Si11; B145 is bonded to H147, H148, Si11, Si27 and Si15; H146 is bonded to Si12.", "eV": {"r²SCAN+rVV10": -2.47, "HSE06-D3(BJ)": -2.36, "rev-vdW-DF2": -2.24, "RPBE": -1.86}, "agreement": "The slab's 3 methods with dispersion agree on the sign, and span 0.23 eV, or 9% of r²SCAN+rVV10's value. RPBE, without dispersion, has the same sign as r²SCAN+rVV10."}], "rate_constants": {"about": "log₁₀ of rates in s⁻¹ over one saddle at one site, by harmonic transition-state theory. Each takes its method's energies, and r²SCAN+rVV10's quantum vibrations of the atoms that the zero-point terms cover, with those under 50 cm⁻¹ raised to that. The spread is that of the methods with dispersion. It isn't the whole error, since tunnelling, other paths, anharmonic motion and the other atoms' entropy are left out. None is given where a barrier is too low for the theory, or from a molecule that the method binds by under 3kT. They haven't been checked against measurements, and aren't rates of growth or etching.", "tables": [{"of": "Backwards from the path's end over the saddle.", "rates": [{"celsius": 400, "log10_per_second": {"r²SCAN+rVV10": 12.2, "HSE06-D3(BJ)": null, "rev-vdW-DF2": 12.1, "RPBE": 12.1}}, {"celsius": 600, "log10_per_second": {"r²SCAN+rVV10": 12.3, "HSE06-D3(BJ)": null, "rev-vdW-DF2": 12.2, "RPBE": 12.2}}, {"celsius": 800, "log10_per_second": {"r²SCAN+rVV10": 12.3, "HSE06-D3(BJ)": null, "rev-vdW-DF2": 12.3, "RPBE": 12.3}}, {"celsius": 1000, "log10_per_second": {"r²SCAN+rVV10": 12.3, "HSE06-D3(BJ)": null, "rev-vdW-DF2": 12.3, "RPBE": 12.3}}]}]}, "notes": ["HSE06-D3(BJ)'s values are less sure, since the program warned of the surface before the step, the path's start, the saddle and the path's end (dispersion reference change)."], "states": {"about": "All of these are r²SCAN+rVV10's, unless a key names another method. An atom's number is its place in the cell, and a bonded neighbour is any atom within about 1.3 times the sum of the covalent radii, which at a saddle can be a mere contact. Energies count from the surface before the step, with any arriving gas far away. An imaginary wavenumber is from DFT's curvature along a direction that the optimiser's model gave, so its size is a lower limit. Stiff vibrations are the harmonic ones above 1300 cm⁻¹, of the atoms around the reacting bonds alone. Bader's charges are left out where their basins were doubtful, and on a slab with covalent bonds between like atoms, where their signs can mislead. Löwdin's are on another scale, and are too positive by the electrons that their orbitals miss, as their mean shows. Atoms' moments are Hirshfeld's. A slab's gap and edges are those of the whole thin slab at its k-points, surface states and underside included, so they aren't the material's own. Those points omit Γ, so they can overstate even the slab's gap, and serve only to compare states. Where a molecule has no bound empty level, its LUMO is a state of its box. The dipole is the whole cell's, and is positive where its positive end is on top.", "in_order": [{"state": "the surface before the step", "is": "a minimum", "bonded_neighbours_Å": {"Si11": "Si12 2.31, Si27 2.39, Si23 2.40", "Si12": "Si11 2.31, Si24 2.32, Si28 2.33"}, "loewdin_charges_e": {"Si11": -0.13, "Si12": 0.22, "mean of all atoms": 0.04}, "moments_muB": {"cell": 1.0, "Si8": 0.55}, "gap_eV": {"r²SCAN+rVV10": 0.59, "HSE06-D3(BJ)": 0.95}, "band_edges_from_the_vacuum_eV": {"r²SCAN+rVV10": {"highest_filled": -5.33, "lowest_empty": -4.73}, "HSE06-D3(BJ)": {"highest_filled": -5.48, "lowest_empty": -4.53}}, "dipole_e_Å": -0.34}, {"state": "the arriving gas", "is": "a molecule of BH₃", "lengths_Å": {"B145–H146": 1.19}, "stiff_vibrations_per_cm": [2560, 2691, 2692], "bonded_neighbours_Å": {"B145": "H147 1.19, H148 1.19, H146 1.19", "H146": "B145 1.19"}, "loewdin_charges_e": {"B145": 0.02, "H146": 0.06, "mean of all atoms": 0.05}, "homo_lumo_gap_eV": {"r²SCAN+rVV10": 6.27, "HSE06-D3(BJ)": 7.17}}, {"state": "the path's start", "is": "a minimum", "energy_eV": -2.22, "lengths_Å": {"B145–Si11": 2.04, "H146–Si12": 1.61, "B145–H146": 1.43}, "stiff_vibrations_per_cm": [1302, 1720, 2531, 2625], "bonded_neighbours_Å": {"Si11": "B145 2.04, Si27 2.36, Si12 2.36, Si23 2.37", "Si12": "H146 1.61, B145 2.27, Si24 2.33, Si28 2.34, Si11 2.36", "B145": "H147 1.20, H148 1.20, H146 1.43, Si11 2.04, Si12 2.27", "H146": "B145 1.43, Si12 1.61"}, "loewdin_charges_e": {"Si11": 0.15, "Si12": 0.31, "B145": -0.48, "H146": 0.1, "mean of all atoms": 0.04}, "moments_muB": {"cell": 1.0, "Si8": 0.57}, "gap_eV": {"r²SCAN+rVV10": 0.63, "HSE06-D3(BJ)": 1.0}, "dipole_e_Å": -0.38, "other_bonds_since_the_reactants": "Si12–B145 formed"}, {"state": "the saddle", "is": "a saddle", "energy_eV": -2.16, "lengths_Å": {"B145–Si11": 1.98, "H146–Si12": 1.53, "B145–H146": 1.89}, "angles_deg": {"H146–B145–Si11": 104, "B145–H146–Si12": 90}, "imaginary_wavenumber_per_cm": 297, "stiff_vibrations_per_cm": [2016, 2560, 2656], "bonded_neighbours_Å": {"Si11": "B145 1.98, Si27 2.36, Si23 2.37, Si12 2.42", "Si12": "H146 1.53, Si24 2.34, Si28 2.35, Si11 2.42, B145 2.44", "B145": "H147 1.19, H148 1.19, Si11 1.98, Si12 2.44", "H146": "Si12 1.53"}, "loewdin_charges_e": {"Si11": 0.18, "Si12": 0.23, "B145": -0.35, "H146": 0.03, "mean of all atoms": 0.04}, "moments_muB": {"cell": 1.0, "Si8": 0.57}, "gap_eV": {"r²SCAN+rVV10": 0.63, "HSE06-D3(BJ)": 1.0}, "dipole_e_Å": -0.36}, {"state": "the path's end", "is": "a minimum", "energy_eV": -2.2, "lengths_Å": {"B145–Si11": 1.94, "H146–Si12": 1.5, "B145–H146": 2.52}, "stiff_vibrations_per_cm": [2139, 2566, 2659], "bonded_neighbours_Å": {"Si11": "B145 1.94, Si27 2.37, Si23 2.37, Si12 2.48", "Si12": "H146 1.50, Si24 2.35, Si28 2.36, Si11 2.48", "B145": "H148 1.19, H147 1.19, Si11 1.94", "H146": "Si12 1.50"}, "loewdin_charges_e": {"Si11": 0.2, "Si12": 0.2, "B145": -0.29, "H146": -0.02, "mean of all atoms": 0.04}, "moments_muB": {"cell": 1.0, "Si8": 0.57}, "gap_eV": {"r²SCAN+rVV10": 0.62, "HSE06-D3(BJ)": 0.99}, "dipole_e_Å": -0.35}]}, "structures": {"about": "Positions in Å of the reacting groups and the atoms that hold them, with the vacuum along +z. The slab is periodic in its plane, so two bonded atoms may be printed a cell apart. The minima and saddles are r²SCAN+rVV10's.", "the path's start": "Si11 8.35 7.62 14.99; Si12 10.69 7.71 14.75; Si23 7.85 5.67 13.75; Si24 11.40 5.72 13.75; Si27 7.79 9.57 13.78; Si28 11.39 9.73 13.80; B145 9.49 7.65 16.67; H146 10.88 7.67 16.34; H147 9.47 8.68 17.28; H148 9.51 6.60 17.25", "the saddle": "Si11 8.36 7.63 14.98; Si12 10.77 7.70 14.87; Si23 7.85 5.67 13.75; Si24 11.39 5.74 13.76; Si27 7.79 9.57 13.77; Si28 11.39 9.70 13.80; B145 9.23 7.65 16.76; H146 11.08 7.67 16.36; H147 9.36 8.69 17.33; H148 9.40 6.61 17.32", "the path's end": "Si11 8.35 7.62 14.99; Si12 10.83 7.70 14.96; Si23 7.85 5.67 13.74; Si24 11.39 5.77 13.76; Si27 7.79 9.57 13.76; Si28 11.39 9.68 13.80; B145 8.92 7.67 16.85; H146 11.39 7.67 16.35; H147 9.11 8.71 17.39; H148 9.16 6.64 17.41"}, "notes_on_the_results": {"doubts": ["The program warned of the lowest product in HSE06-D3(BJ) (dispersion reference change)."]}, "run_times": ["relaxations with the learned potential PET-MAD and D3(BJ) (144 atoms): 66 s on 8 vCPUs (AMD EPYC).", "r²SCAN+rVV10 relaxation in our DFT code, with the learned potential PET-MAD choosing the steps, 17 runs (144 to 150 atoms): 147 to 2,394 s each on 16 vCPUs (AMD EPYC, Intel Xeon).", "r²SCAN+rVV10 single point in our DFT code, with a search for lower electronic states, 17 runs (144 to 148 atoms): 109 to 1,020 s each on 16 vCPUs (AMD EPYC, Intel Xeon, Intel Xeon 6975P-C).", "search for the step's paths with the learned potential PET-MAD and D3(BJ), 2 runs (148 to 161 atoms): 1,503 to 1,677 s each on 16 vCPUs (AMD EPYC, Intel Xeon).", "r²SCAN+rVV10 relaxation of a molecule in our DFT code, with the learned potential PET-MAD choosing the steps (4 atoms): 18 s on 8 vCPUs (AMD EPYC).", "r²SCAN+rVV10 single point of a molecule in our DFT code, with a search for lower electronic states (4 atoms): 20 s on 8 vCPUs (AMD EPYC).", "r²SCAN+rVV10 search for saddles and their ends in our DFT code, with the learned potential PET-MAD choosing the steps (148 atoms): 1,260 s on 16 vCPUs (AMD EPYC).", "search for the lowest product with the learned potential PET-MAD and D3(BJ) (148 atoms): 271 s on 16 vCPUs (Intel Xeon).", "rev-vdW-DF2 single point in our DFT code, with a search for lower electronic states, 2 runs (144 to 148 atoms): 82 to 88 s each on 16 vCPUs (AMD EPYC).", "RPBE single point in our DFT code, with a search for lower electronic states, 2 runs (144 to 148 atoms): 92 to 122 s each on 16 vCPUs (AMD EPYC, Intel Xeon 6975P-C).", "HSE06-D3(BJ) single point in our DFT code, with a search for lower electronic states (148 atoms): 24 s on one H100.", "rev-vdW-DF2 single point of a molecule in our DFT code, with a search for lower electronic states (4 atoms): 9 s on 8 vCPUs (AMD EPYC).", "RPBE single point of a molecule in our DFT code, with a search for lower electronic states (4 atoms): 6 s on 8 vCPUs (AMD EPYC).", "HSE06-D3(BJ) single point of a molecule in our DFT code, with a search for lower electronic states (4 atoms): 12 s on 8 vCPUs (AMD EPYC).", "HSE06-D3(BJ) single point in our DFT code, with a search for lower electronic states (144 atoms): 18 s on one H200.", "rev-vdW-DF2 single points on 3 structures in our DFT code, with a search for lower electronic states (148 atoms): 302 s on 16 vCPUs (AMD EPYC).", "RPBE single points on 3 structures in our DFT code, with a search for lower electronic states (148 atoms): 661 s on 16 vCPUs (Intel Xeon).", "HSE06-D3(BJ) single points on 3 structures in our DFT code, with a search for lower electronic states (148 atoms): 57 s on one H200.", "r²SCAN+rVV10 force constants by finite differences in our DFT code, 4 runs (144 to 148 atoms): 914 to 2,178 s each on 16 vCPUs (AMD EPYC, Intel Xeon).", "r²SCAN+rVV10 force constants by finite differences in our DFT code (4 atoms): 39 s on 8 vCPUs (AMD EPYC)."]}